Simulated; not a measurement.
{"formula": "Ru2AlSn", "space_group": "P4/mmm", "property": "Mössbauer parameters", "of": {"nucleus": "119Sn"}, "method": {"name": "r²SCAN", "program": "dft", "known_error": "In our tests its isomer shifts missed 27 measured ones by 0.12 mm/s on average, and its splittings were typically a quarter off, and too large for tin(II)."}, "notes": ["The parameters are for atoms at rest. Velocities are for the γ ray of 23.87 keV. The splitting has the sign of eQVzz, for the excited level's tabulated quadrupole moment Q of −132 mb (Stone, IAEA, INDC(NDS)-0833, 2021).", "The isomer shift is against CaSnO₃ or SnO₂, from the density at the nucleus by a straight line that is fitted to the measured shifts of 27 sites. How well it ranks similar crystals hasn't been tested.", "Spin–orbit coupling is left out, which can move the gradients at and beside Sn. In our tests it moved some heavy elements' by next to nothing, and Bi's in Bi₂Se₃ by over half."], "values": {"sites": {"Sn": {"isomer_shift_mm_per_s": 1.1, "quadrupole_splitting_mm_per_s": -0.26, "Vzz_1e21_V_per_m2": 3.09, "asymmetry": 0, "Vzz_axis": "along c"}}}, "structure": {"cell": {"a": 4.368, "c": 3.109}, "sites": [["Ru", "2e", 0, 0.5, 0.5], ["Al", "1a", 0, 0, 0], ["Sn", "1c", 0.5, 0.5, 0]], "relaxed_in": "r²SCAN", "starting_structure": "a calculated one from the Alexandria database"}, "ground_state": {"method": "r²SCAN", "program": "dft", "energy_above_hull_meV_per_atom": 21, "magnetic_order": "none"}, "notes_on_the_results": {"notes": ["By Löwdin's projections, Sn's valence shell holds 1.09 s and 2.59 p electrons, of which the p orbital along the axis of Vzz holds 0.84 electrons, and the two across it 0.88 each on average. These counts move charge from anions to cations, so they compare only between sites with like neighbours, and to about 0.03 electron. In our tests an imbalance of under 0.2 electron followed the gradient poorly. In a few test crystals an s electron was worth about +3.6 mm/s of shift, and a p electron −0.4.", "The remaining notes are on the crystal's structure and ground state.", "Another structure of this formula, one built by analogy with a form of Ru₂AlGe, in space group Fm-3m, lies 17 meV per atom below the crystal."]}, "run_times": {"this_property": ["r²SCAN single point with electric field gradients (4 atoms, 16,200 k-points): 6 s on 16 vCPUs (AMD EPYC).", "r²SCAN single point with electric field gradients (4 atoms, 6,422 k-points): 33 s on 4 vCPUs (Intel Xeon).", "r²SCAN single point (4 atoms, 3,388 k-points): 25 s on 4 vCPUs (Intel Xeon).", "Together these used 5.5 vCPU-minutes."]}}